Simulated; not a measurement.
{"formula": "Y3IrSn3", "space_group": "C2/m", "property": "relaxed structure and formation energy", "method": {"name": "r²SCAN", "program": "dft", "known_error": "On alloys and other crystals with few anions or none in our tests, it missed measured formation enthalpies by 0.05 eV per atom and volumes by 1.5% on average. Its competing phases and elements may have used any of our builds. Put on one zero, their energies agreed within 0.13 meV per atom in nine of ten, but about one magnetic run in fifty ended in another state."}, "notes": ["A learned potential took the relaxation's first steps, and DFT finished it. No distortion of lower symmetry was looked for, except any that an order of spins or orbitals brings, so the crystal may be unstable against one.", "The values with spin–orbit coupling rest on a further run, with no atom moved. All the others leave it out.", "The hull is built from a list of measured and predicted phases of these elements, in the same method. Most of those were relaxed by a learned potential and then loosely by DFT, which in a few left the potential's cell as it was.", "In our tests the cohesive energies of 22 transition metals missed by 0.4 eV per atom on average, and a compound carries its elements' errors in proportion.", "The states at the Fermi level are averaged over about 0.1 eV.", "A label such as Y1 counts that element's sites, in the structure's order.", "The formation energy is relative to hcp Y (ferromagnetic in r²SCAN, unlike the real metal; the moments lower that metal by about 40 meV per Y atom), fcc Ir and grey Sn.", "Our list of phases has no other structure of this formula, so none was compared.", "r²SCAN puts grey tin, the reference for Sn, about 0.1 eV per atom too far below white tin, the metal (against the real difference in Mehl et al., arXiv:2010.07168). So a metal's formation energy can be about 0.1 eV too high for each Sn atom, as our fit to measured intermetallics also finds, with a wide scatter. That changes its energy above the hull only where elemental Sn is a competing phase."], "structure": {"cell": {"a": 11.084, "b": 4.475, "c": 14.956, "beta": 109.23}, "sites": [["Y", "4i", 0.02, 0, 0.3802], ["Y", "4i", 0.0994, 0, 0.9226], ["Y", "4i", 0.2368, 0, 0.2423], ["Ir", "4i", 0.2554, 0, 0.618], ["Sn", "4i", 0.3514, 0, 0.4664], ["Sn", "4i", 0.3739, 0, 0.9235], ["Sn", "4i", 0.4793, 0, 0.766]], "relaxed_in": "r²SCAN", "before_relaxation": {"source": "a calculated one from the Alexandria database", "space_group": "C2/m", "cell": {"a": 11.11, "b": 4.495, "c": 14.995, "beta": 109.23}, "sites": [["Y", "4i", 0.0189, 0, 0.3796], ["Y", "4i", 0.0994, 0, 0.9232], ["Y", "4i", 0.2359, 0, 0.2423], ["Ir", "4i", 0.2557, 0, 0.6191], ["Sn", "4i", 0.3518, 0, 0.4667], ["Sn", "4i", 0.3736, 0, 0.9233], ["Sn", "4i", 0.4815, 0, 0.7668]]}}, "values": {"formation_energy_eV_per_atom": -0.862, "energy_above_hull_meV_per_atom": 20, "cohesive_energy_eV_per_atom": 5.04, "band_gap_eV": 0.0, "states_at_fermi_level_per_eV_per_atom": 0.63, "unenhanced_sommerfeld_coefficient_mJ_per_K2_per_mol_of_atoms": 1.49, "density_g_per_cm3": 7.73, "volume_Å3_per_atom": 25.01, "magnetic_order": "none", "formation_energy_with_spin_orbit_eV_per_atom": -0.86, "band_gap_with_spin_orbit_eV": 0.0, "states_at_fermi_level_with_spin_orbit_per_eV_per_atom": 0.62, "dimensions_of_bonding": 3, "is_polar": false, "nearest_neighbours_Å": {"Ir–Sn": 2.65, "Sn–Sn": 2.95, "Y–Ir": 3.04, "Y–Sn": 3.04}, "neighbours": {"Y1": "4 Ir (1 at 3.06, 2 at 3.34 and 1 at 3.65 Å), 7 Sn at 3.13 to 3.47 Å and 4 Y (1 at 3.65, 1 at 3.75 and 2 at 3.85 Å)", "Y2": "7 Sn at 3.04 to 3.36 Å and 2 Y at 3.68 and 3.73 Å", "Y3": "2 Ir at 3.04 Å, 6 Sn at 3.17 to 3.26 Å and 4 Y (1 at 3.65, 1 at 3.73 and 2 at 3.85 Å)", "Ir": "4 Sn (2 at 2.65, 1 at 2.73 and 1 at 2.80 Å) and 5 Y (2 at 3.04, 1 at 3.06 and 2 at 3.34 Å)", "Sn1": "3 Ir (2 at 2.65 and 1 at 2.80 Å), 1 Sn at 3.11 Å and 6 Y at 3.17 to 3.47 Å", "Sn2": "2 Sn at 2.95 and 2.97 Å and 7 Y at 3.04 to 3.36 Å", "Sn3": "1 Ir at 2.73 Å, 1 Sn at 2.95 Å and 7 Y at 3.13 to 3.25 Å"}, "lowest_mixture_of_other_formulas": [{"formula": "Y2IrSn2", "space_group": "C2/m", "share_of_atoms": 0.714, "formation_energy_eV_per_atom": -0.893, "structure_is_from": "OQMD"}, {"formula": "YSn", "space_group": "Cmcm", "share_of_atoms": 0.286, "formation_energy_eV_per_atom": -0.853, "structure_is_by_analogy": true}], "energy_above_that_mixture_meV_per_atom": 20}, "notes_on_the_results": {"notes": ["The relaxed crystal is itself among the listed phases, one from Alexandria.", "No lower state came from starting with parallel or opposed spins."]}, "run_times": {"relaxation_and_ground_state": ["The learned potential PET-MAD, first guess at the structure, which DFT may not use (14 atoms): 8 s on 4 vCPUs (AMD EPYC).", "r²SCAN single point (14 atoms, 36 k-points, spin-polarised): 35 s on 4 vCPUs (AMD EPYC).", "r²SCAN single point, 11 runs: from 8 s (14 atoms, 120 k-points, light settings) to 60 s (28 atoms, 60 k-points, spin-polarised, light settings) on 16 vCPUs (AMD EPYC), summing to 5.4 min.", "r²SCAN relaxation (14 atoms, 120 k-points, 6 steps): 23 s on 16 vCPUs (AMD EPYC).", "r²SCAN single point with band energies (14 atoms, 144 k-points, bands at 215 k-points): 31 s on 16 vCPUs (AMD EPYC).", "r²SCAN single point with density of states (14 atoms, 98 k-points, 784-point k-mesh for the density of states): 17 s on 16 vCPUs (AMD EPYC).", "r²SCAN+SOC single point with density of states (14 atoms, 98 k-points, 784-point k-mesh for the density of states): 1.8 min on 16 vCPUs (AMD EPYC).", "Together these used 2.3 vCPU-hours."]}}